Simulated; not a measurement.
{"material": "amorphous SiO₂/largely crystalline HfO₂ with an oxide layer of Rb", "family": "dipole layers between amorphous silica and largely crystalline hafnia", "design": {"dopant": "Rb", "codopant": null, "share": 50}, "added_cations_1e14_per_cm2": {"Rb": 7.26}, "method": "Learned potentials made this structure. NEP89 quenched the two films, and PET-MAD relaxed them, and then, with every mass set to 25 u, melted the middle of the stack at 5000 K, held it at 3200 K for 4.5 ps, cooled it to 1400 K in 9 ps and then to 100 K, and relaxed it. r²SCAN at 500 eV (PAW, Γ point, dipole correction) then relaxed it for up to 12 steps, towards 0.12 eV/Å. Atoms tagged 0 stayed where the potentials put them, and those tagged 2 moved as one body. The undoped stacks' and crystalline oxides' values were calculated beforehand in the DFT code, with the same PAW files. A threshold shift is the vacuum step of a blank, which is the same stack with a layer of HfO₂, less this stack's.", "check_against_measurements": "This method missed its check: for six elements, differences between mean shifts were 0.32 V off, where 0.25 was allowed and predicting no change gives 0.44. That supports a large change's direction, and not its size. The other quantities are unchecked. No measured shift was compared for Rb.", "limits": "There is no silicon channel, gate metal or fixed charge, and the layer was put at the interface by hand. The potentials have no explicit long-range electrostatics. PET-MAD's energies favour large dipoles more than r²SCAN's do, so it probably exaggerates differences between layers. The slab's free faces can set its gap. The melt's height is fixed by an assumed volume for each oxide, which the added thickness mostly repeats.", "note": "This is one small glass. Its step scatters from glass to glass by 0.6 to 1.2 V, depending on the layer, so only the mean of many is a prediction. A state's shares are as the DFT code divides it among the atoms, and another division would give other shares.", "zero_of_the_shifts": "The blank only adds HfO₂ to HfO₂, which should shift nothing, yet its vacuum step lies 0.26 ± 0.05 V from that of the stack with no layer, for an unknown cause. So the zero of these shifts is unsure by about that much, and those from the blank were mostly more negative than the measured ones.", "threshold_shift_of_all_cells_V": {"mean": -2.166, "standard_error": 0.126, "cells": 112, "mean_from_the_stack_with_no_layer": -1.906}, "r2SCAN": {"vacuum_step_hafnia_less_silica_eV": 0.071, "slab_gap_eV": 3.143, "highest_filled_state_shares": {"O": 0.91, "Si": 0.0, "Hf": 0.05, "Rb": 0.04}, "lowest_empty_state_shares": {"O": 0.65, "Si": 0.28, "Hf": 0.0, "Rb": 0.07}, "threshold_shift_V": -1.862, "largest_force_left_eV_per_angstrom": 0.039, "dopants": {"Rb": {"effective_coordination_number": 4.44, "oxygen_bond_angstrom": 2.804, "share_of_its_oxygens_on_Si": 0.43, "share_of_its_oxygens_on_Hf": 0.57}}, "Si_O_Si_bridges": 47, "oxygens_on_one_Si": 2, "O_O_bonds": 0}, "structure_from_the_learned_potentials": {"cell_angstrom": [10.5, 10.5, 30.0], "elements": "O O Si O Si O Si O O O O Si O Si O O Si O O O O O O Si O O O O Si O O O Si Si Si O O Si O O Si O Si O O Si Si O O Si O Si Si O Si Si O O O O O O O O O O O Si O O Si Si Hf O O Hf O Hf Hf O O O O O O Hf O Hf O O O O O Hf Hf O Hf Hf O O Hf Hf O O Hf Hf Hf O O Hf O Hf O O O O O O Hf Hf O O O Hf O Hf O O O O O O O O O O O O Hf O O O Hf Hf Rb O Rb O Rb O O Rb Rb Rb Rb Rb", "tags": "111000110001001010101111110011110111101001001100010100001011100110110101222222112212222211212222122111211211212111222212121211211121111121121121111111111111", "positions_angstrom": [[7.445, 2.971, 10.737], [3.455, 5.459, 10.285], [0.544, 6.222, 11.178], [10.055, 2.446, 9.287], [4.059, 4.326, 6.337], [10.076, 6.903, 8.129], [3.344, 6.22, 11.695], [4.615, 5.775, 12.641], [9.13, 8.247, 6.25], [6.52, 6.773, 8.092], [8.006, 0.011, 6.182], [4.4, 8.92, 10.934], [5.602, 4.932, 6.271], [1.937, 6.441, 6.029], [1.122, 7.297, 10.094], [5.473, 0.71, 6.92], [6.176, 5.43, 12.227], [7.048, 4.171, 8.324], [6.545, 4.006, 12.924], [9.766, 10.467, 8.035], [8.841, 0.314, 10.432], [5.653, 8.134, 10.301], [3.693, 9.674, 9.691], [3.001, 0.644, 9.708], [4.919, 3.371, 9.664], [9.784, 6.92, 11.969], [3.003, 5.303, 5.491], [2.064, 6.485, 7.655], [8.721, 0.142, 12.012], [9.075, 3.497, 13.059], [2.098, 3.346, 9.602], [7.21, 6.686, 12.582], [3.913, 1.186, 6.764], [8.296, 7.596, 11.724], [6.462, 3.876, 9.807], [4.72, 9.943, 12.16], [1.797, 5.965, 12.238], [9.46, 9.825, 6.545], [6.346, 5.294, 10.624], [7.665, 1.368, 8.377], [1.809, 9.397, 6.287], [8.087, 7.693, 10.12], [6.841, 5.403, 7.269], [6.835, 9.361, 8.296], [8.246, 9.106, 12.397], [0.603, 3.273, 10.244], [6.793, 7.977, 9.151], [0.389, 10.054, 5.761], [3.007, 0.001, 6.054], [3.909, 0.887, 12.473], [3.948, 2.685, 6.045], [3.504, 4.128, 9.362], [1.074, 7.456, 8.49], [0.328, 6.162, 5.724], [9.141, 1.09, 9.051], [9.542, 6.713, 6.602], [2.301, 0.531, 12.83], [3.537, 4.511, 7.818], [3.741, 1.462, 10.921], [4.553, 1.68, 13.645], [0.111, 4.808, 10.513], [3.166, 1.264, 8.209], [1.465, 8.93, 7.85], [0.78, 2.49, 11.657], [3.429, 7.815, 11.586], [2.218, 7.992, 5.525], [10.277, 0.217, 12.536], [7.784, 2.964, 12.375], [8.254, 5.712, 6.489], [1.466, 0.426, 10.291], [6.946, 0.243, 7.426], [1.088, 0.908, 11.829], [9.865, 8.835, 24.071], [2.861, 2.338, 22.503], [8.11, 4.742, 24.498], [8.114, 0.927, 22.983], [9.86, 2.34, 22.5], [4.612, 0.927, 22.986], [6.363, 2.376, 20.276], [10.2, 9.413, 19.398], [2.862, 7.585, 22.486], [1.113, 9.979, 24.503], [6.329, 6.223, 18.835], [8.116, 9.984, 24.504], [9.864, 5.058, 22.683], [6.364, 8.836, 24.075], [6.362, 10.312, 22.694], [1.115, 6.173, 22.966], [6.388, 3.648, 18.663], [8.019, 3.604, 20.532], [4.61, 9.983, 24.509], [1.133, 0.393, 16.893], [9.868, 7.586, 22.483], [2.864, 3.591, 24.084], [6.363, 3.594, 24.079], [8.111, 2.298, 24.455], [3.042, 2.439, 20.394], [9.862, 3.592, 24.082], [9.865, 10.312, 22.688], [10.141, 4.041, 19.214], [4.596, 4.933, 18.867], [8.101, 4.937, 18.834], [4.614, 2.296, 24.459], [4.571, 6.343, 20.859], [6.345, 7.46, 20.399], [1.113, 0.926, 22.982], [9.691, 2.486, 20.41], [1.093, 6.778, 20.705], [1.113, 7.537, 24.442], [9.708, 7.678, 20.254], [1.114, 4.736, 24.5], [1.095, 5.363, 18.566], [4.704, 3.586, 20.496], [1.147, 5.076, 16.72], [6.363, 5.059, 22.678], [8.116, 7.543, 24.437], [6.358, 2.338, 22.499], [2.865, 5.056, 22.686], [2.996, 7.661, 20.306], [8.114, 6.176, 22.964], [9.748, 1.374, 18.738], [4.615, 4.74, 24.5], [8.141, 6.39, 20.86], [2.863, 8.834, 24.074], [1.121, 1.491, 20.724], [8.272, 10.423, 18.761], [1.109, 2.293, 24.456], [3.057, 1.316, 18.706], [2.505, 9.342, 19.349], [7.738, 1.266, 12.672], [6.365, 7.589, 22.485], [4.61, 1.083, 20.865], [6.364, 0.811, 18.862], [8.286, 4.8, 16.955], [8.143, 1.079, 20.836], [2.482, 4.033, 19.326], [4.617, 7.542, 24.437], [7.785, 8.674, 19.696], [4.502, 10.295, 18.828], [2.863, 10.31, 22.69], [9.753, 6.548, 18.662], [4.855, 8.776, 20.13], [4.614, 6.175, 22.965], [1.141, 0.264, 18.758], [6.14, 10.345, 14.897], [2.96, 6.511, 18.709], [9.86, 2.6, 16.352], [8.263, 10.047, 16.902], [6.291, 3.363, 15.829], [4.768, 9.465, 17.162], [4.367, 4.683, 17.022], [10.389, 9.45, 15.204], [3.346, 7.021, 16.067], [2.864, 2.559, 16.073], [9.907, 5.471, 14.634], [7.138, 7.546, 16.663]]}, "structure_after_r2SCAN": {"cell_angstrom": [10.5, 10.5, 30.0], "elements": "O O Si O Si O Si O O O O Si O Si O O Si O O O O O O Si O O O O Si O O O Si Si Si O O Si O O Si O Si O O Si Si O O Si O Si Si O Si Si O O O O O O O O O O O Si O O Si Si Hf O O Hf O Hf Hf O O O O O O Hf O Hf O O O O O Hf Hf O Hf Hf O O Hf Hf O O Hf Hf Hf O O Hf O Hf O O O O O O Hf Hf O O O Hf O Hf O O O O O O O O O O O O Hf O O O Hf Hf Rb O Rb O Rb O O Rb Rb Rb Rb Rb", "tags": "111000110001001010101111110011110111101001001100010100001011100110110101222222112212222211212222122111211211212111222212121211211121111121121121111111111111", "positions_angstrom": [[7.351, 2.861, 10.666], [3.453, 5.435, 10.269], [0.566, 6.206, 11.169], [10.055, 2.446, 9.287], [4.059, 4.326, 6.337], [10.076, 6.903, 8.129], [3.359, 6.184, 11.682], [4.645, 5.742, 12.61], [9.13, 8.247, 6.25], [6.52, 6.773, 8.092], [8.006, 0.011, 6.182], [4.386, 8.868, 10.874], [5.602, 4.932, 6.271], [1.937, 6.441, 6.029], [1.133, 7.295, 10.089], [5.473, 0.71, 6.92], [6.211, 5.402, 12.202], [7.048, 4.171, 8.324], [6.634, 3.993, 12.884], [9.766, 10.467, 8.035], [8.866, 0.306, 10.426], [5.634, 8.068, 10.268], [3.684, 9.614, 9.624], [3.005, 0.592, 9.677], [4.894, 3.342, 9.626], [9.801, 6.907, 11.945], [3.003, 5.303, 5.491], [2.064, 6.485, 7.655], [8.782, 0.137, 12.01], [9.186, 3.513, 12.686], [2.085, 3.325, 9.562], [7.216, 6.687, 12.544], [3.913, 1.186, 6.764], [8.321, 7.587, 11.703], [6.428, 3.845, 9.78], [4.759, 9.892, 12.065], [1.814, 5.941, 12.231], [9.46, 9.825, 6.545], [6.354, 5.257, 10.601], [7.665, 1.368, 8.377], [1.809, 9.397, 6.287], [8.095, 7.702, 10.102], [6.841, 5.403, 7.269], [6.835, 9.361, 8.296], [8.295, 9.096, 12.368], [0.611, 3.26, 10.254], [6.793, 7.977, 9.151], [0.389, 10.054, 5.761], [3.007, 0.001, 6.054], [3.993, 0.846, 12.387], [3.948, 2.685, 6.045], [3.484, 4.103, 9.352], [1.074, 7.456, 8.49], [0.328, 6.162, 5.724], [9.141, 1.09, 9.051], [9.542, 6.713, 6.602], [2.392, 0.514, 12.786], [3.537, 4.511, 7.818], [3.78, 1.414, 10.846], [4.727, 1.644, 13.487], [0.147, 4.808, 10.477], [3.166, 1.264, 8.209], [1.465, 8.93, 7.85], [0.887, 2.468, 11.643], [3.423, 7.779, 11.558], [2.218, 7.992, 5.525], [10.34, 0.205, 12.518], [7.816, 2.938, 12.258], [8.254, 5.712, 6.489], [1.481, 0.381, 10.271], [6.946, 0.243, 7.426], [1.158, 0.881, 11.815], [10.049, 8.281, 23.468], [3.045, 1.783, 21.899], [8.294, 4.187, 23.895], [8.298, 0.373, 22.38], [10.044, 1.786, 21.896], [4.796, 0.373, 22.383], [6.536, 1.814, 19.69], [10.385, 8.86, 18.76], [3.046, 7.031, 21.883], [1.297, 9.425, 23.9], [6.544, 5.702, 18.256], [8.3, 9.43, 23.9], [10.048, 4.504, 22.08], [6.548, 8.282, 23.472], [6.546, 9.758, 22.09], [1.299, 5.619, 22.363], [6.536, 3.13, 18.135], [8.204, 3.029, 19.941], [4.794, 9.429, 23.905], [1.31, -0.168, 16.285], [10.052, 7.032, 21.88], [3.048, 3.037, 23.481], [6.547, 3.04, 23.476], [8.295, 1.744, 23.852], [3.225, 1.886, 19.793], [10.046, 3.038, 23.478], [10.049, 9.758, 22.084], [10.361, 3.517, 18.723], [4.79, 4.424, 18.332], [8.294, 4.392, 18.319], [4.798, 1.742, 23.856], [4.764, 5.795, 20.249], [6.538, 6.933, 19.812], [1.297, 0.372, 22.378], [9.877, 1.907, 19.808], [1.274, 6.227, 20.094], [1.297, 6.983, 23.838], [9.886, 7.143, 19.66], [1.298, 4.181, 23.896], [1.29, 4.84, 18.064], [4.874, 3.028, 19.941], [1.351, 4.601, 16.208], [6.547, 4.505, 22.075], [8.3, 6.989, 23.834], [6.542, 1.784, 21.896], [3.049, 4.502, 22.082], [3.187, 7.14, 19.73], [8.298, 5.622, 22.361], [9.907, 0.836, 18.099], [4.799, 4.186, 23.896], [8.329, 5.832, 20.255], [3.047, 8.28, 23.47], [1.302, 0.934, 20.105], [8.452, 9.857, 18.166], [1.293, 1.738, 23.853], [3.247, 0.775, 18.094], [2.681, 8.811, 18.766], [7.812, 1.267, 12.672], [6.549, 7.035, 21.882], [4.784, 0.52, 20.254], [6.536, 0.265, 18.238], [8.478, 4.157, 16.451], [8.322, 0.51, 20.226], [2.702, 3.477, 18.696], [4.801, 6.988, 23.834], [7.985, 8.152, 19.17], [4.663, 9.743, 18.257], [3.047, 9.756, 22.087], [9.928, 6.008, 18.077], [5.036, 8.234, 19.552], [4.798, 5.621, 22.361], [1.319, -0.277, 18.15], [6.234, 9.973, 14.612], [3.141, 5.988, 18.153], [10.02, 1.992, 15.623], [8.397, 9.404, 16.321], [6.434, 2.719, 15.499], [4.91, 8.839, 16.621], [4.617, 4.303, 16.461], [10.543, 8.76, 14.797], [3.396, 6.542, 15.544], [2.94, 2.268, 15.65], [9.934, 5.266, 14.554], [7.008, 6.925, 15.988]]}, "run_times": ["melt and quench of 2 cells with the learned potential PET-MAD, 64 runs (156 atoms): 2,021 to 5,232 s each on 4 vCPUs (AMD EPYC, Intel Xeon).", "r²SCAN relaxation, 121 runs (156 atoms): 140 to 1,164 s each on 16 vCPUs (AMD EPYC, Intel Xeon).", "HSE06 single point, 4 runs (156 atoms): 389 to 1,005 s each on 16 vCPUs (AMD EPYC, Intel Xeon)."]}